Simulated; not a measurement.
{"formula": "NaCa2PuF8", "space_group": "I4/mmm", "property": "relaxed structure and formation energy", "method": {"name": "r²SCAN+U (U = 1 eV on Pu)", "program": "dft", "known_error": "On 18 oxides and halides of Np and Pu in our tests, each left out of the fit of its elements' energies, it missed measured formation enthalpies by 0.04 eV per atom on average, but, partly against estimated enthalpies, it put some halides 0.05 to 0.27 too low."}, "notes": ["A learned potential took the relaxation's first steps, and DFT finished it. No distortion of lower symmetry was looked for, except any that an order of spins or orbitals brings, so the crystal may be unstable against one.", "The values with spin–orbit coupling rest on a further run, with no atom moved and the spins started along c. All the others leave it out.", "The hull is built from a list of measured and predicted phases of these elements, in the same method. Most of those were relaxed by a learned potential and then loosely by DFT, which in a few left the potential's cell as it was.", "The energies of the metals with a U, and of O₂, F₂ and Cl₂, each have a shift that is fitted to measured formation enthalpies.", "The density takes Pu's mass number as 244.", "The formation energy is relative to bcc Na, fcc Ca, Pu's fitted energy and F₂'s fitted energy.", "Our list of phases has no other structure of this formula, so none was compared.", "The moments on plutonium are the spins alone, without the orbital moment, which opposes the spin and is usually as large or larger. The real moments on plutonium, and their order, may be quite different, or they may vanish. With five 5f electrons plutonium's real moment is about 1 μB at most, and with six it is zero, so a larger spin here doesn't mean a larger real moment.", "Plutonium has no stable isotope, so this crystal is radioactive.", "The formation energy isn't corrected for spin–orbit coupling.", "In our tests on NpO₂ and PuO₂, the gap in r²SCAN+U was 0.9 to 1.4 eV too narrow (against the measured gaps in McCleskey et al., J. Appl. Phys. 113, 013515, 2013).", "With spin–orbit coupling a gap in r²SCAN+U is usually too narrow, so it needn't be nearer the real one than the gap without.", "r²SCAN+U can choose the wrong magnetic order, or give one to a crystal that really has none."], "caution": "Some of these results are doubtful; see the notes after them.", "structure": {"cell": {"a": 5.495, "c": 11.047}, "sites": [["Na", "2a", 0, 0, 0], ["Ca", "4d", 0, 0.5, 0.25], ["Pu", "2b", 0, 0, 0.5], ["F", "16m", 0.2463, 0.2463, 0.3721]], "relaxed_in": "r²SCAN+U (U = 1 eV on Pu)", "before_relaxation": {"source": "a calculated one, made by putting other elements into a structure from the Materials Project or the Crystallography Open Database and relaxing it with the learned potential PET-OMat", "space_group": "I4/mmm", "cell": {"a": 5.58, "c": 11.164}, "sites": [["Na", "2a", 0, 0, 0], ["Ca", "4d", 0, 0.5, 0.25], ["Pu", "2b", 0, 0, 0.5], ["F", "16m", 0.244, 0.244, 0.3721]]}}, "values": {"formation_energy_eV_per_atom": -4.027, "energy_above_hull_meV_per_atom": 6, "band_gap_eV": 1.96, "gap_is_direct": false, "least_direct_gap_eV": 2.0, "density_g_per_cm3": 4.97, "volume_Å3_per_atom": 13.9, "magnetic_order": "ferromagnetic", "kind_of_order_is_decided_in_this_method": false, "net_moment_μB_per_formula_unit": 5.0, "band_gap_with_spin_orbit_eV": 1.77, "dimensions_of_bonding": 3, "is_polar": false, "nearest_neighbours_Å": {"Ca–F": 2.37, "Pu–F": 2.38, "Na–F": 2.43}, "neighbours": {"Na": "8 F at 2.43 Å [NaF₈ cube]", "Ca": "8 F at 2.37 Å [CaF₈ cube]", "Pu": "8 F at 2.38 Å [PuF₈ cube]", "F": "2 Ca at 2.37 Å, 1 Pu at 2.38 Å and 1 Na at 2.43 Å"}, "shortest_distances_of_other_pairs_Å": {"Na–Pu": 3.89, "Ca–Ca": 3.89, "Na–Ca": 3.9, "Ca–Pu": 3.9}, "lowest_mixture_of_other_formulas": [{"formula": "CaF2", "space_group": "Fm-3m", "share_of_atoms": 0.5, "formation_energy_eV_per_atom": -4.259, "structure_is_from": "the Materials Project"}, {"formula": "PuF3", "space_group": "P6_3cm", "share_of_atoms": 0.333, "formation_energy_eV_per_atom": -4.229, "structure_is_by_analogy": true}, {"formula": "NaF", "space_group": "Fm-3m", "share_of_atoms": 0.167, "formation_energy_eV_per_atom": -2.962, "structure_is_from": "the Materials Project"}], "energy_above_that_mixture_meV_per_atom": 6}, "notes_on_the_results": {"notes": ["Another state ties with parallel spins, which are shown by convention.", "The lowest orders that were compared lie within 1 meV per magnetic atom of each other, so in this method the crystal would order only below about 10 K, if at all, unless other pairs of spins couple more strongly.", "Through its 8 F, Na shares edges with 8 Ca and 4 Pu. Through its 8 F, Ca shares edges with 4 Na, 4 Ca and 4 Pu. Through its 8 F, Pu shares edges with 4 Na and 8 Ca.", "The magnetic order is undecided, since the lowest states are too close to rank with confidence.", "An order of the f orbitals strains the crystal by up to 0.6% and shifts atoms by up to 0.02 Å, which is averaged out in the structure that is given. Before that averaging, Pu has 8 F (2 at 2.35, 2 at 2.38 and 4 at 2.39 Å).", "Occupations of the f shells' natural orbitals, out of 1 for each spin, with U = 1 eV on Pu: Pu, majority 0.99 × 5, 0.07, 0.03 and minority 0.05, 0.02 × 6. These 5f orbitals are found without spin–orbit coupling, which would mix them, so the real states are combinations of them.", "The electrons with a U may settle in several states, and this is the lowest that a search found in this cell. The orbitals with a U have less symmetry than the starting structure, and the atoms were free to follow.", "The band gap is indirect, from the zone-boundary point k = (0, 0, 1) to the zone-boundary point k = (0.5, 0.5, 0). Both edges of the gap belong to the majority spin. The least direct gap within one spin lies at a point near k = (0.26, 0.26, 0.37). Here k is in the reciprocal axes of the conventional cell."]}, "run_times": {"relaxation_and_ground_state": ["r²SCAN+U single point, 18 runs (spin-polarised): from 14 s (12 atoms, 75 k-points) to 70 s (12 atoms, 60 k-points) on 4 vCPUs, summing to 11 min.", "r²SCAN+U single point, 2 runs (24 atoms, 24 k-points, spin-polarised, light settings): 14 to 26 s each on 16 vCPUs (Intel Xeon).", "r²SCAN+U search for the lowest filling of the orbitals, 3 runs (12 atoms, 16 k-points, spin-polarised, light settings): 27 s to 2.8 min each on 4 vCPUs (Intel Xeon), summing to 4.7 min.", "r²SCAN+U relaxation (12 atoms, 75 k-points, spin-polarised, 7 steps): 5.8 min on 4 vCPUs (Intel Xeon).", "r²SCAN+U relaxation, 5 runs (spin-polarised): from 55 s (12 atoms, 60 k-points, 6 steps) to 2.0 min (12 atoms, 60 k-points, 13 steps) on 16 vCPUs, summing to 7.3 min.", "r²SCAN+U single point with band energies, 2 runs (12 atoms, 256 k-points, spin-polarised): 28 s (bands at 115 k-points) and 47 s (bands at 45 k-points) on 16 vCPUs.", "r²SCAN+U single point with band energies (12 atoms, 36 k-points, bands at 14 k-points, spin-polarised): 60 s on 4 vCPUs (Intel Xeon).", "r²SCAN+U+SOC single point with band energies, 2 runs (12 atoms, 36 k-points): 41 s (bands at 14 k-points) and 5.1 min (with a search for the band edges over many further k-points) on 16 vCPUs.", "Together these used 5.5 vCPU-hours."]}}